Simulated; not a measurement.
{"material": "amorphous Si₀.₈Nb₀.₂O₁.₈N₀.₂ on GaN", "family": "amorphous insulators on GaN and silicon carbide", "design": {"channel": "GaN", "host": "Si", "guest": "Nb", "share": 0.2, "nitrogen": 0.1}, "what": "one periodic stack of amorphous Si₀.₈Nb₀.₂O₁.₈N₀.₂ and GaN(0001), with two interfaces", "formula": "Ga120Nb8H18N130O78Si32", "method": "Quenched from the melt with the learned potential PET-MAD, and partly relaxed in r²SCAN with the channel's inner planes held. The barriers use this stack's line-up, HSE06 edges for the channel, and dielectric-dependent PBE0 edges for the vibrating glass. The channel is two mirrored halves, whose backs are capped with hydrogen and face each other across a gap.", "check_against_measurements": {"summary": "Barriers for holes were compared with 18 photoemission values from three groups, mostly of simple oxides on GaN. A change of insulator within one group's values was 0.63 eV off, against 1.03 eV for predicting no change, but among the metal oxides alone it was hardly better than predicting no change. Barriers for electrons failed the same check (1.6 eV off, no better than no change), and oxynitrides, the interface's own dipole and the other properties are unchecked.", "properties": {"barrier for holes": {"bar": "missed, with an error in a change of 0.63 eV, where 0.5 was allowed and predicting no change gives 1.03", "least_change_taken_as_resolved": "0.65 eV"}}, "failed": {"barrier for electrons": "an error in a change of 1.63 eV, against a bar of 0.50 and 1.60 for predicting no change"}}, "known_limit": "Against 12 measured cases on GaN and SiC, ten of this method's conduction edges were within about 0.8 eV, as often high as low. MgO's was about 3 eV too low, and that of an oxide of Al and Ti 1.5 eV too high. So a change in the barrier for electrons between insulators was no better than predicting none.", "caveats": ["By our own rule, a cell is partly crystallised if its cations' strongest Bragg peak is over half a perfect crystal's. Glassy ones have 0.15 to 0.4 of it, and some lie between.", "The hybrid's gaps of these glasses can miss those of real films by about 2 eV either way. Silica's is 9.9 eV against a measured 8.9 (Afanas'ev and Stesmans, 2000), and MgO's barriers on GaN are 2.3 eV for holes and 0.1 for electrons, against a measured 1.2 and 2.8 (Supardan and colleagues, 2019)."], "against_photoemission": "This very pair wasn't compared. In the check's SiO₂ on GaN, the barrier for holes is within 0.1 eV of the median of 2 series of measurements (whose values span 1.2 eV). Nitrogen moves the valence edge, and this design may miss by another amount.", "quench_ps": 13.8, "partly_crystallised": false, "strongest_bragg_peak_of_the_cations": 0.184, "barriers_ev": {"electrons": 1.991, "holes": 1.233}, "r2scan_gap_at_one_k_point_ev": 0.131, "largest_force_left_ev_angstrom": 0.106, "structure_from_learned_potential": {"lattice_angstrom": [[9.567, 5.524, 0.0], [-9.567, 5.524, 0.0], [0.0, 0.0, 47.384]], "sites_fractional": [["Ga", 0.0015, 0.5052, 0.5911], ["Ga", 0.1682, 0.8319, 0.591], ["Ga", 0.9948, 0.994, 0.5925], ["Ga", 0.1711, 0.3334, 0.5948], ["Ga", 0.3351, 0.6663, 0.5877], ["Ga", 0.3315, 0.1629, 0.5898], ["Ga", 0.4954, 0.4968, 0.5858], ["Ga", 0.6647, 0.8373, 0.5897], ["Ga", 0.5, 0.9976, 0.5913], ["Ga", 0.6686, 0.3302, 0.596], ["Ga", 0.8289, 0.6639, 0.592], ["Ga", 0.8436, 0.1686, 0.5924], ["N", 0.1687, 0.6682, 0.5772], ["N", 0.3339, 0.9966, 0.5768], ["N", 0.1618, 0.1631, 0.5796], ["N", 0.3305, 0.4963, 0.5766], ["N", 0.5006, 0.8355, 0.5764], ["N", 0.5028, 0.3324, 0.5793], ["N", 0.6629, 0.6664, 0.5781], ["N", 0.8341, 0.9991, 0.5774], ["N", 0.6713, 0.1652, 0.5804], ["N", 0.8295, 0.4982, 0.5793], ["N", 0.9986, 0.8294, 0.5794], ["N", 0.0078, 0.341, 0.5793], ["Ga", 0.1663, 0.667, 0.5365], ["Ga", 0.3335, 0.9988, 0.5365], ["Ga", 0.1653, 0.1665, 0.5378], ["Ga", 0.3314, 0.4986, 0.5359], ["Ga", 0.5005, 0.8346, 0.536], ["Ga", 0.5013, 0.332, 0.5371], ["Ga", 0.6673, 0.6678, 0.5364], ["Ga", 0.8341, 0.0007, 0.5368], ["Ga", 0.6678, 0.1667, 0.5383], ["Ga", 0.8322, 0.4991, 0.5378], ["Ga", 0.0002, 0.8333, 0.5375], ["Ga", 0.0017, 0.3346, 0.5379], ["N", 0.0, 0.5, 0.5238], ["N", 0.1667, 0.8333, 0.5238], ["N", 0.0, 0.0, 0.5238], ["N", 0.1667, 0.3333, 0.5238], ["N", 0.3333, 0.6667, 0.5238], ["N", 0.3333, 0.1667, 0.5238], ["N", 0.5, 0.5, 0.5238], ["N", 0.6667, 0.8333, 0.5238], ["N", 0.5, 0.0, 0.5238], ["N", 0.6667, 0.3333, 0.5238], ["N", 0.8333, 0.6667, 0.5238], ["N", 0.8333, 0.1667, 0.5238], ["Ga", 0.0, 0.5, 0.4825], ["Ga", 0.1667, 0.8333, 0.4825], ["Ga", 0.0, 0.0, 0.4825], ["Ga", 0.1667, 0.3333, 0.4825], ["Ga", 0.3333, 0.6667, 0.4825], ["Ga", 0.3333, 0.1667, 0.4825], ["Ga", 0.5, 0.5, 0.4825], ["Ga", 0.6667, 0.8333, 0.4825], ["Ga", 0.5, 0.0, 0.4825], ["Ga", 0.6667, 0.3333, 0.4825], ["Ga", 0.8333, 0.6667, 0.4825], ["Ga", 0.8333, 0.1667, 0.4825], ["N", 0.1667, 0.6667, 0.469], ["N", 0.3333, 1.0, 0.469], ["N", 0.1667, 0.1667, 0.469], ["N", 0.3333, 0.5, 0.469], ["N", 0.5, 0.8333, 0.469], ["N", 0.5, 0.3333, 0.469], ["N", 0.6667, 0.6667, 0.469], ["N", 0.8333, 1.0, 0.469], ["N", 0.6667, 0.1667, 0.469], ["N", 0.8333, 0.5, 0.469], ["N", 0.0, 0.8333, 0.469], ["N", 1.0, 0.3333, 0.469], ["Ga", 0.1667, 0.6667, 0.4277], ["Ga", 0.3333, 1.0, 0.4277], ["Ga", 0.1667, 0.1667, 0.4277], ["Ga", 0.3333, 0.5, 0.4277], ["Ga", 0.5, 0.8333, 0.4277], ["Ga", 0.5, 0.3333, 0.4277], ["Ga", 0.6667, 0.6667, 0.4277], ["Ga", 0.8333, 1.0, 0.4277], ["Ga", 0.6667, 0.1667, 0.4277], ["Ga", 0.8333, 0.5, 0.4277], ["Ga", 0.0, 0.8333, 0.4277], ["Ga", 1.0, 0.3333, 0.4277], ["N", 0.0, 0.5, 0.4142], ["N", 0.1667, 0.8333, 0.4142], ["N", 0.0, 0.0, 0.4142], ["N", 0.1667, 0.3333, 0.4142], ["N", 0.3333, 0.6667, 0.4142], ["N", 0.3333, 0.1667, 0.4142], ["N", 0.5, 0.5, 0.4142], ["N", 0.6667, 0.8333, 0.4142], ["N", 0.5, 0.0, 0.4142], ["N", 0.6667, 0.3333, 0.4142], ["N", 0.8333, 0.6667, 0.4142], ["N", 0.8333, 0.1667, 0.4142], ["Ga", 0.0, 0.5, 0.3729], ["Ga", 0.1667, 0.8333, 0.3729], ["Ga", 0.0, 0.0, 0.3729], ["Ga", 0.1667, 0.3333, 0.3729], ["Ga", 0.3333, 0.6667, 0.3729], ["Ga", 0.3333, 0.1667, 0.3729], ["Ga", 0.5, 0.5, 0.3729], ["Ga", 0.6667, 0.8333, 0.3729], ["Ga", 0.5, 0.0, 0.3729], ["Ga", 0.6667, 0.3333, 0.3729], ["Ga", 0.8333, 0.6667, 0.3729], ["Ga", 0.8333, 0.1667, 0.3729], ["N", 0.1667, 0.6667, 0.3594], ["N", 0.3333, 1.0, 0.3594], ["N", 0.1667, 0.1667, 0.3594], ["N", 0.3333, 0.5, 0.3594], ["N", 0.5, 0.8333, 0.3594], ["N", 0.5, 0.3333, 0.3594], ["N", 0.6667, 0.6667, 0.3594], ["N", 0.8333, 1.0, 0.3594], ["N", 0.6667, 0.1667, 0.3594], ["N", 0.8333, 0.5, 0.3594], ["N", 0.0, 0.8333, 0.3594], ["N", 1.0, 0.3333, 0.3594], ["H", 0.3333, 1.0, 0.3379], ["H", 0.1667, 0.1667, 0.3379], ["H", 0.3333, 0.5, 0.3379], ["H", 0.5, 0.8333, 0.3379], ["H", 0.6667, 0.6667, 0.3379], ["H", 0.6667, 0.1667, 0.3379], ["H", 0.8333, 0.5, 0.3379], ["H", 0.0, 0.8333, 0.3379], ["H", 1.0, 0.3333, 0.3379], ["Ga", 0.0111, 0.5186, 0.9936], ["Ga", 0.1737, 0.8417, 0.0039], ["Ga", 0.0102, 0.0066, 0.003], ["Ga", 0.1676, 0.3367, 0.9999], ["Ga", 0.3371, 0.6715, 0.999], ["Ga", 0.3403, 0.1755, 0.0001], ["Ga", 0.5024, 0.508, 0.0022], ["Ga", 0.6715, 0.8421, 0.0071], ["Ga", 0.5051, 0.0043, 0.999], ["Ga", 0.6709, 0.3295, 0.997], ["Ga", 0.8317, 0.6642, 0.999], ["Ga", 0.8407, 0.1774, 0.9997], ["N", 0.1724, 0.6722, 0.0136], ["N", 0.3437, 0.0131, 0.014], ["N", 0.177, 0.1754, 0.0152], ["N", 0.3356, 0.5051, 0.0138], ["N", 0.5029, 0.8368, 0.0146], ["N", 0.5085, 0.3417, 0.0125], ["N", 0.6699, 0.673, 0.014], ["N", 0.8405, 0.0084, 0.0135], ["N", 0.6707, 0.1664, 0.0141], ["N", 0.8366, 0.4997, 0.0113], ["N", 0.997, 0.8311, 0.0139], ["N", 0.0064, 0.3469, 0.012], ["Ga", 0.1662, 0.665, 0.0544], ["Ga", 0.3358, 0.0028, 0.0551], ["Ga", 0.1694, 0.1691, 0.0556], ["Ga", 0.333, 0.5007, 0.0547], ["Ga", 0.4981, 0.8334, 0.0556], ["Ga", 0.502, 0.3338, 0.0544], ["Ga", 0.6674, 0.6661, 0.0558], ["Ga", 0.8356, 0.0033, 0.0557], ["Ga", 0.667, 0.1667, 0.0545], ["Ga", 0.8345, 0.4987, 0.0531], ["Ga", 0.9987, 0.8319, 0.0551], ["Ga", 0.0015, 0.3368, 0.0536], ["N", 0.0, 0.5, 0.0683], ["N", 0.1667, 0.8333, 0.0683], ["N", 0.0, 0.0, 0.0683], ["N", 0.1667, 0.3333, 0.0683], ["N", 0.3333, 0.6667, 0.0683], ["N", 0.3333, 0.1667, 0.0683], ["N", 0.5, 0.5, 0.0683], ["N", 0.6667, 0.8333, 0.0683], ["N", 0.5, 0.0, 0.0683], ["N", 0.6667, 0.3333, 0.0683], ["N", 0.8333, 0.6667, 0.0683], ["N", 0.8333, 0.1667, 0.0683], ["Ga", 0.0, 0.5, 0.1096], ["Ga", 0.1667, 0.8333, 0.1096], ["Ga", 0.0, 0.0, 0.1096], ["Ga", 0.1667, 0.3333, 0.1096], ["Ga", 0.3333, 0.6667, 0.1096], ["Ga", 0.3333, 0.1667, 0.1096], ["Ga", 0.5, 0.5, 0.1096], ["Ga", 0.6667, 0.8333, 0.1096], ["Ga", 0.5, 0.0, 0.1096], ["Ga", 0.6667, 0.3333, 0.1096], ["Ga", 0.8333, 0.6667, 0.1096], ["Ga", 0.8333, 0.1667, 0.1096], ["N", 0.1667, 0.6667, 0.1231], ["N", 0.3333, 1.0, 0.1231], ["N", 0.1667, 0.1667, 0.1231], ["N", 0.3333, 0.5, 0.1231], ["N", 0.5, 0.8333, 0.1231], ["N", 0.5, 0.3333, 0.1231], ["N", 0.6667, 0.6667, 0.1231], ["N", 0.8333, 1.0, 0.1231], ["N", 0.6667, 0.1667, 0.1231], ["N", 0.8333, 0.5, 0.1231], ["N", 0.0, 0.8333, 0.1231], ["N", 1.0, 0.3333, 0.1231], ["Ga", 0.1667, 0.6667, 0.1644], ["Ga", 0.3333, 1.0, 0.1644], ["Ga", 0.1667, 0.1667, 0.1644], ["Ga", 0.3333, 0.5, 0.1644], ["Ga", 0.5, 0.8333, 0.1644], ["Ga", 0.5, 0.3333, 0.1644], ["Ga", 0.6667, 0.6667, 0.1644], ["Ga", 0.8333, 1.0, 0.1644], ["Ga", 0.6667, 0.1667, 0.1644], ["Ga", 0.8333, 0.5, 0.1644], ["Ga", 0.0, 0.8333, 0.1644], ["Ga", 1.0, 0.3333, 0.1644], ["N", 0.0, 0.5, 0.1779], ["N", 0.1667, 0.8333, 0.1779], ["N", 0.0, 0.0, 0.1779], ["N", 0.1667, 0.3333, 0.1779], ["N", 0.3333, 0.6667, 0.1779], ["N", 0.3333, 0.1667, 0.1779], ["N", 0.5, 0.5, 0.1779], ["N", 0.6667, 0.8333, 0.1779], ["N", 0.5, 0.0, 0.1779], ["N", 0.6667, 0.3333, 0.1779], ["N", 0.8333, 0.6667, 0.1779], ["N", 0.8333, 0.1667, 0.1779], ["Ga", 0.0, 0.5, 0.2192], ["Ga", 0.1667, 0.8333, 0.2192], ["Ga", 0.0, 0.0, 0.2192], ["Ga", 0.1667, 0.3333, 0.2192], ["Ga", 0.3333, 0.6667, 0.2192], ["Ga", 0.3333, 0.1667, 0.2192], ["Ga", 0.5, 0.5, 0.2192], ["Ga", 0.6667, 0.8333, 0.2192], ["Ga", 0.5, 0.0, 0.2192], ["Ga", 0.6667, 0.3333, 0.2192], ["Ga", 0.8333, 0.6667, 0.2192], ["Ga", 0.8333, 0.1667, 0.2192], ["N", 0.1667, 0.6667, 0.2328], ["N", 0.3333, 1.0, 0.2328], ["N", 0.1667, 0.1667, 0.2328], ["N", 0.3333, 0.5, 0.2328], ["N", 0.5, 0.8333, 0.2328], ["N", 0.5, 0.3333, 0.2328], ["N", 0.6667, 0.6667, 0.2328], ["N", 0.8333, 1.0, 0.2328], ["N", 0.6667, 0.1667, 0.2328], ["N", 0.8333, 0.5, 0.2328], ["N", 0.0, 0.8333, 0.2328], ["N", 1.0, 0.3333, 0.2328], ["H", 0.3333, 1.0, 0.2543], ["H", 0.1667, 0.1667, 0.2543], ["H", 0.3333, 0.5, 0.2543], ["H", 0.5, 0.8333, 0.2543], ["H", 0.6667, 0.6667, 0.2543], ["H", 0.6667, 0.1667, 0.2543], ["H", 0.8333, 0.5, 0.2543], ["H", 0.0, 0.8333, 0.2543], ["H", 1.0, 0.3333, 0.2543], ["Si", 0.9538, 0.0925, 0.6499], ["O", 0.6467, 0.4093, 0.7428], ["Si", 0.8833, 0.6531, 0.6996], ["O", 0.3598, 0.6851, 0.9611], ["N", 0.4926, 0.1702, 0.9062], ["O", 0.7885, 0.6817, 0.6297], ["O", 0.0404, 0.306, 0.7182], ["O", 0.2739, 0.4233, 0.748], ["N", 0.2087, 0.9848, 0.7716], ["Si", 0.3167, 0.5906, 0.7478], ["O", 0.1914, 0.8457, 0.6314], ["O", 0.287, 0.887, 0.7256], ["O", 0.7612, 0.2552, 0.7765], ["Nb", 0.1223, 0.7799, 0.9339], ["O", 0.4608, 0.9635, 0.6309], ["O", 0.0206, 0.1319, 0.9179], ["Si", 0.597, 0.1234, 0.8914], ["Si", 0.2496, 0.3243, 0.662], ["Si", 0.6978, 0.8424, 0.9184], ["O", 0.1942, 0.8741, 0.9668], ["O", 0.6261, 0.8397, 0.7828], ["Si", 0.981, 0.9748, 0.939], ["N", 0.4052, 0.8843, 0.7741], ["O", 0.1868, 0.5689, 0.7268], ["O", 0.774, 0.6311, 0.962], ["O", 0.3711, 0.6711, 0.6251], ["Si", 0.9147, 0.3253, 0.7924], ["O", 0.3897, 0.2419, 0.9564], ["O", 0.8121, 0.9133, 0.9441], ["Si", 0.9966, 0.4881, 0.9246], ["O", 0.5935, 0.4263, 0.9247], ["O", 0.3583, 0.6301, 0.7805], ["O", 0.8054, 0.5046, 0.6838], ["O", 0.5017, 0.9722, 0.8743], ["Si", 0.3896, 0.1735, 0.6901], ["O", 0.3022, 0.7409, 0.6713], ["O", 0.8378, 0.3658, 0.9218], ["Si", 0.7427, 0.5697, 0.7545], ["O", 0.934, 0.1858, 0.6263], ["O", 0.2386, 0.9609, 0.8647], ["Nb", 0.1162, 0.664, 0.6599], ["O", 0.2529, 0.4455, 0.6826], ["O", 0.3725, 0.0062, 0.8193], ["O", 0.7789, 0.5543, 0.7866], ["Si", 0.4195, 0.879, 0.7388], ["Si", 0.0526, 0.8932, 0.7908], ["O", 0.4984, 0.9631, 0.962], ["O", 0.0967, 0.1465, 0.7459], ["O", 0.9801, 0.4902, 0.7884], ["N", 0.6841, 0.3188, 0.635], ["O", 0.6932, 0.1064, 0.9163], ["Si", 0.1328, 0.4523, 0.7016], ["Si", 0.7416, 0.8355, 0.7623], ["Nb", 0.4809, 0.787, 0.654], ["Si", 0.53, 0.2622, 0.9351], ["O", 0.9748, 0.4475, 0.8664], ["Si", 0.872, 0.2887, 0.8578], ["O", 0.5673, 0.6857, 0.666], ["O", 0.3197, 0.1352, 0.721], ["O", 0.7862, 0.9334, 0.8911], ["Nb", 0.6419, 0.2361, 0.7477], ["O", 0.0587, 0.9288, 0.7232], ["N", 0.0347, 0.5825, 0.9549], ["Nb", 0.3471, 0.8829, 0.851], ["O", 0.0214, 0.5695, 0.6278], ["O", 0.4331, 0.7399, 0.7317], ["O", 0.951, 0.9608, 0.6317], ["Nb", 0.7632, 0.7921, 0.6551], ["O", 0.7098, 0.2209, 0.8665], ["N", 0.6393, 0.2577, 0.9599], ["O", 0.2683, 0.3656, 0.6288], ["O", 0.988, 0.7567, 0.8666], ["Nb", 0.7338, 0.0562, 0.7043], ["Si", 0.9711, 0.988, 0.7414], ["Si", 0.2172, 0.9824, 0.7353], ["O", 0.5483, 0.8287, 0.9223], ["O", 0.9069, 0.568, 0.8349], ["Si", 0.0784, 0.9164, 0.857], ["O", 0.6589, 0.8645, 0.6285], ["Si", 0.9376, 0.0689, 0.8856], ["O", 0.8399, 0.9887, 0.6734], ["O", 0.0617, 0.0463, 0.9669], ["O", 0.7986, 0.1873, 0.6725], ["Si", 0.1099, 0.2961, 0.7482], ["O", 0.8569, 0.2007, 0.9614], ["N", 0.8042, 0.9572, 0.7327], ["O", 0.0198, 0.2907, 0.7752], ["O", 0.5565, 0.2345, 0.6935], ["O", 0.8116, 0.742, 0.6892], ["N", 0.916, 0.896, 0.7726], ["O", 0.4792, 0.1486, 0.7701], ["O", 0.045, 0.4874, 0.679], ["Si", 0.925, 0.5885, 0.8022], ["O", 0.8837, 0.269, 0.8237], ["Si", 0.3624, 0.0046, 0.7859], ["O", 0.0385, 0.735, 0.6852], ["Si", 0.0145, 0.6174, 0.8641], ["O", 0.5674, 0.0228, 0.731], ["O", 0.4397, 0.8051, 0.8255], ["Si", 0.3526, 0.3663, 0.9479], ["O", 0.1839, 0.7018, 0.854], ["O", 0.6639, 0.6817, 0.9165], ["O", 0.0856, 0.4097, 0.917], ["O", 0.3657, 0.2886, 0.674], ["O", 0.4935, 0.5144, 0.9601], ["Nb", 0.728, 0.3161, 0.6711], ["Si", 0.6476, 0.572, 0.9404], ["O", 0.5802, 0.932, 0.6829], ["Si", 0.4623, 0.7903, 0.7929], ["O", 0.3396, 0.1264, 0.6264], ["Si", 0.1352, 0.3063, 0.9281], ["O", 0.8781, 0.6361, 0.7333], ["O", 0.9356, 0.1961, 0.871], ["O", 0.0297, 0.6159, 0.9018], ["O", 0.068, 0.9429, 0.8229], ["O", 0.3064, 0.8224, 0.9207], ["O", 0.2931, 0.348, 0.9154], ["O", 0.6739, 0.6701, 0.7524], ["N", 0.0317, 0.8766, 0.9222], ["O", 0.038, 0.7405, 0.791], ["Si", 0.334, 0.9941, 0.641], ["O", 0.0982, 0.184, 0.6663], ["Si", 0.4261, 0.8263, 0.9422], ["Si", 0.7535, 0.2247, 0.9412], ["O", 0.0351, 0.0253, 0.8693], ["O", 0.33, 0.0231, 0.674], ["O", 0.7699, 0.2375, 0.7206], ["N", 0.1987, 0.3368, 0.9616]]}, "structure_after_r2scan": {"lattice_angstrom": [[9.567, 5.524, 0.0], [-9.567, 5.524, 0.0], [0.0, 0.0, 47.384]], "sites_fractional": [["Ga", 1.0, 0.5032, 0.5914], ["Ga", 0.1666, 0.83, 0.5912], ["Ga", 0.9932, 0.9924, 0.5929], ["Ga", 0.1702, 0.3319, 0.5952], ["Ga", 0.3325, 0.6643, 0.5885], ["Ga", 0.3303, 0.1616, 0.5904], ["Ga", 0.4948, 0.4958, 0.5867], ["Ga", 0.6627, 0.8356, 0.5902], ["Ga", 0.4985, 0.996, 0.5919], ["Ga", 0.6679, 0.3288, 0.5962], ["Ga", 0.828, 0.6627, 0.5927], ["Ga", 0.8417, 0.1666, 0.5928], ["N", 0.1668, 0.6668, 0.5772], ["N", 0.3329, 0.9953, 0.5771], ["N", 0.1609, 0.1616, 0.5797], ["N", 0.3297, 0.4951, 0.577], ["N", 0.4984, 0.8334, 0.5768], ["N", 0.5014, 0.331, 0.5795], ["N", 0.6623, 0.6655, 0.5784], ["N", 0.8325, 0.9972, 0.5776], ["N", 0.6697, 0.1632, 0.5803], ["N", 0.8284, 0.4973, 0.5794], ["N", 0.9975, 0.8283, 0.5796], ["N", 0.0063, 0.3388, 0.5795], ["Ga", 0.1662, 0.667, 0.5366], ["Ga", 0.3335, 0.9987, 0.5367], ["Ga", 0.165, 0.1662, 0.5381], ["Ga", 0.3314, 0.4987, 0.5362], ["Ga", 0.5002, 0.8345, 0.5364], ["Ga", 0.5012, 0.3319, 0.5373], ["Ga", 0.6672, 0.6677, 0.5367], ["Ga", 0.8338, 0.0004, 0.537], ["Ga", 0.6674, 0.1663, 0.5384], ["Ga", 0.8321, 0.4992, 0.538], ["Ga", 0.9999, 0.8331, 0.5377], ["Ga", 0.0016, 0.3344, 0.538], ["N", 0.0, 0.5, 0.5238], ["N", 0.1667, 0.8333, 0.5238], ["N", 0.0, 0.0, 0.5238], ["N", 0.1667, 0.3333, 0.5238], ["N", 0.3333, 0.6667, 0.5238], ["N", 0.3333, 0.1667, 0.5238], ["N", 0.5, 0.5, 0.5238], ["N", 0.6667, 0.8333, 0.5238], ["N", 0.5, 0.0, 0.5238], ["N", 0.6667, 0.3333, 0.5238], ["N", 0.8333, 0.6667, 0.5238], ["N", 0.8333, 0.1667, 0.5238], ["Ga", 0.0, 0.5, 0.4825], ["Ga", 0.1667, 0.8333, 0.4825], ["Ga", 0.0, 0.0, 0.4825], ["Ga", 0.1667, 0.3333, 0.4825], ["Ga", 0.3333, 0.6667, 0.4825], ["Ga", 0.3333, 0.1667, 0.4825], ["Ga", 0.5, 0.5, 0.4825], ["Ga", 0.6667, 0.8333, 0.4825], ["Ga", 0.5, 0.0, 0.4825], ["Ga", 0.6667, 0.3333, 0.4825], ["Ga", 0.8333, 0.6667, 0.4825], ["Ga", 0.8333, 0.1667, 0.4825], ["N", 0.1667, 0.6667, 0.469], ["N", 0.3333, 1.0, 0.469], ["N", 0.1667, 0.1667, 0.469], ["N", 0.3333, 0.5, 0.469], ["N", 0.5, 0.8333, 0.469], ["N", 0.5, 0.3333, 0.469], ["N", 0.6667, 0.6667, 0.469], ["N", 0.8333, 1.0, 0.469], ["N", 0.6667, 0.1667, 0.469], ["N", 0.8333, 0.5, 0.469], ["N", 0.0, 0.8333, 0.469], ["N", 1.0, 0.3333, 0.469], ["Ga", 0.1667, 0.6667, 0.4277], ["Ga", 0.3333, 1.0, 0.4277], ["Ga", 0.1667, 0.1667, 0.4277], ["Ga", 0.3333, 0.5, 0.4277], ["Ga", 0.5, 0.8333, 0.4277], ["Ga", 0.5, 0.3333, 0.4277], ["Ga", 0.6667, 0.6667, 0.4277], ["Ga", 0.8333, 1.0, 0.4277], ["Ga", 0.6667, 0.1667, 0.4277], ["Ga", 0.8333, 0.5, 0.4277], ["Ga", 0.0, 0.8333, 0.4277], ["Ga", 1.0, 0.3333, 0.4277], ["N", 0.0, 0.5, 0.4142], ["N", 0.1667, 0.8333, 0.4142], ["N", 0.0, 0.0, 0.4142], ["N", 0.1667, 0.3333, 0.4142], ["N", 0.3333, 0.6667, 0.4142], ["N", 0.3333, 0.1667, 0.4142], ["N", 0.5, 0.5, 0.4142], ["N", 0.6667, 0.8333, 0.4142], ["N", 0.5, 0.0, 0.4142], ["N", 0.6667, 0.3333, 0.4142], ["N", 0.8333, 0.6667, 0.4142], ["N", 0.8333, 0.1667, 0.4142], ["Ga", 0.0, 0.5, 0.3729], ["Ga", 0.1667, 0.8333, 0.3729], ["Ga", 0.0, 0.0, 0.3729], ["Ga", 0.1667, 0.3333, 0.3729], ["Ga", 0.3333, 0.6667, 0.3729], ["Ga", 0.3333, 0.1667, 0.3729], ["Ga", 0.5, 0.5, 0.3729], ["Ga", 0.6667, 0.8333, 0.3729], ["Ga", 0.5, 0.0, 0.3729], ["Ga", 0.6667, 0.3333, 0.3729], ["Ga", 0.8333, 0.6667, 0.3729], ["Ga", 0.8333, 0.1667, 0.3729], ["N", 0.1667, 0.6667, 0.3594], ["N", 0.3333, 1.0, 0.3594], ["N", 0.1667, 0.1667, 0.3594], ["N", 0.3333, 0.5, 0.3594], ["N", 0.5, 0.8333, 0.3594], ["N", 0.5, 0.3333, 0.3594], ["N", 0.6667, 0.6667, 0.3594], ["N", 0.8333, 1.0, 0.3594], ["N", 0.6667, 0.1667, 0.3594], ["N", 0.8333, 0.5, 0.3594], ["N", 0.0, 0.8333, 0.3594], ["N", 1.0, 0.3333, 0.3594], ["H", 0.3333, 1.0, 0.3379], ["H", 0.1667, 0.1667, 0.3379], ["H", 0.3333, 0.5, 0.3379], ["H", 0.5, 0.8333, 0.3379], ["H", 0.6667, 0.6667, 0.3379], ["H", 0.6667, 0.1667, 0.3379], ["H", 0.8333, 0.5, 0.3379], ["H", 0.0, 0.8333, 0.3379], ["H", 1.0, 0.3333, 0.3379], ["Ga", 0.0068, 0.5147, 0.9938], ["Ga", 0.1693, 0.8375, 0.0036], ["Ga", 0.0066, 0.0033, 0.0031], ["Ga", 0.1637, 0.3337, 0.0001], ["Ga", 0.3339, 0.6692, 0.9995], ["Ga", 0.336, 0.1719, 0.9995], ["Ga", 0.4983, 0.5046, 0.002], ["Ga", 0.6691, 0.84, 0.0062], ["Ga", 0.5015, 0.0014, 0.9987], ["Ga", 0.6661, 0.3256, 0.997], ["Ga", 0.8268, 0.6593, 0.9991], ["Ga", 0.8368, 0.1746, 0.9999], ["N", 0.169, 0.6692, 0.0139], ["N", 0.3395, 0.0095, 0.0137], ["N", 0.1736, 0.172, 0.0151], ["N", 0.3324, 0.5022, 0.0139], ["N", 0.5009, 0.8349, 0.0146], ["N", 0.5045, 0.3387, 0.0125], ["N", 0.666, 0.6703, 0.0139], ["N", 0.8378, 0.0062, 0.0136], ["N", 0.667, 0.1634, 0.0142], ["N", 0.8329, 0.4963, 0.0116], ["N", 0.9929, 0.8276, 0.0139], ["N", 0.0027, 0.3436, 0.0123], ["Ga", 0.1658, 0.6649, 0.0544], ["Ga", 0.3354, 0.0025, 0.0547], ["Ga", 0.1692, 0.1687, 0.0554], ["Ga", 0.3325, 0.5003, 0.0547], ["Ga", 0.4982, 0.8335, 0.0554], ["Ga", 0.5014, 0.3333, 0.0541], ["Ga", 0.6671, 0.6661, 0.0555], ["Ga", 0.8349, 0.0028, 0.0554], ["Ga", 0.6665, 0.1663, 0.0544], ["Ga", 0.834, 0.4982, 0.0531], ["Ga", 0.9982, 0.8314, 0.055], ["Ga", 0.0008, 0.3364, 0.0536], ["N", 0.0, 0.5, 0.0683], ["N", 0.1667, 0.8333, 0.0683], ["N", 0.0, 0.0, 0.0683], ["N", 0.1667, 0.3333, 0.0683], ["N", 0.3333, 0.6667, 0.0683], ["N", 0.3333, 0.1667, 0.0683], ["N", 0.5, 0.5, 0.0683], ["N", 0.6667, 0.8333, 0.0683], ["N", 0.5, 0.0, 0.0683], ["N", 0.6667, 0.3333, 0.0683], ["N", 0.8333, 0.6667, 0.0683], ["N", 0.8333, 0.1667, 0.0683], ["Ga", 0.0, 0.5, 0.1096], ["Ga", 0.1667, 0.8333, 0.1096], ["Ga", 0.0, 0.0, 0.1096], ["Ga", 0.1667, 0.3333, 0.1096], ["Ga", 0.3333, 0.6667, 0.1096], ["Ga", 0.3333, 0.1667, 0.1096], ["Ga", 0.5, 0.5, 0.1096], ["Ga", 0.6667, 0.8333, 0.1096], ["Ga", 0.5, 0.0, 0.1096], ["Ga", 0.6667, 0.3333, 0.1096], ["Ga", 0.8333, 0.6667, 0.1096], ["Ga", 0.8333, 0.1667, 0.1096], ["N", 0.1667, 0.6667, 0.1231], ["N", 0.3333, 1.0, 0.1231], ["N", 0.1667, 0.1667, 0.1231], ["N", 0.3333, 0.5, 0.1231], ["N", 0.5, 0.8333, 0.1231], ["N", 0.5, 0.3333, 0.1231], ["N", 0.6667, 0.6667, 0.1231], ["N", 0.8333, 1.0, 0.1231], ["N", 0.6667, 0.1667, 0.1231], ["N", 0.8333, 0.5, 0.1231], ["N", 0.0, 0.8333, 0.1231], ["N", 1.0, 0.3333, 0.1231], ["Ga", 0.1667, 0.6667, 0.1644], ["Ga", 0.3333, 1.0, 0.1644], ["Ga", 0.1667, 0.1667, 0.1644], ["Ga", 0.3333, 0.5, 0.1644], ["Ga", 0.5, 0.8333, 0.1644], ["Ga", 0.5, 0.3333, 0.1644], ["Ga", 0.6667, 0.6667, 0.1644], ["Ga", 0.8333, 1.0, 0.1644], ["Ga", 0.6667, 0.1667, 0.1644], ["Ga", 0.8333, 0.5, 0.1644], ["Ga", 0.0, 0.8333, 0.1644], ["Ga", 1.0, 0.3333, 0.1644], ["N", 0.0, 0.5, 0.1779], ["N", 0.1667, 0.8333, 0.1779], ["N", 0.0, 0.0, 0.1779], ["N", 0.1667, 0.3333, 0.1779], ["N", 0.3333, 0.6667, 0.1779], ["N", 0.3333, 0.1667, 0.1779], ["N", 0.5, 0.5, 0.1779], ["N", 0.6667, 0.8333, 0.1779], ["N", 0.5, 0.0, 0.1779], ["N", 0.6667, 0.3333, 0.1779], ["N", 0.8333, 0.6667, 0.1779], ["N", 0.8333, 0.1667, 0.1779], ["Ga", 0.0, 0.5, 0.2192], ["Ga", 0.1667, 0.8333, 0.2192], ["Ga", 0.0, 0.0, 0.2192], ["Ga", 0.1667, 0.3333, 0.2192], ["Ga", 0.3333, 0.6667, 0.2192], ["Ga", 0.3333, 0.1667, 0.2192], ["Ga", 0.5, 0.5, 0.2192], ["Ga", 0.6667, 0.8333, 0.2192], ["Ga", 0.5, 0.0, 0.2192], ["Ga", 0.6667, 0.3333, 0.2192], ["Ga", 0.8333, 0.6667, 0.2192], ["Ga", 0.8333, 0.1667, 0.2192], ["N", 0.1667, 0.6667, 0.2328], ["N", 0.3333, 1.0, 0.2328], ["N", 0.1667, 0.1667, 0.2328], ["N", 0.3333, 0.5, 0.2328], ["N", 0.5, 0.8333, 0.2328], ["N", 0.5, 0.3333, 0.2328], ["N", 0.6667, 0.6667, 0.2328], ["N", 0.8333, 1.0, 0.2328], ["N", 0.6667, 0.1667, 0.2328], ["N", 0.8333, 0.5, 0.2328], ["N", 0.0, 0.8333, 0.2328], ["N", 1.0, 0.3333, 0.2328], ["H", 0.3333, 1.0, 0.2543], ["H", 0.1667, 0.1667, 0.2543], ["H", 0.3333, 0.5, 0.2543], ["H", 0.5, 0.8333, 0.2543], ["H", 0.6667, 0.6667, 0.2543], ["H", 0.6667, 0.1667, 0.2543], ["H", 0.8333, 0.5, 0.2543], ["H", 0.0, 0.8333, 0.2543], ["H", 1.0, 0.3333, 0.2543], ["Si", 0.9474, 0.0875, 0.6501], ["O", 0.6385, 0.4018, 0.7432], ["Si", 0.8769, 0.646, 0.6995], ["O", 0.3521, 0.6794, 0.9617], ["N", 0.4795, 0.1549, 0.9072], ["O", 0.7864, 0.6776, 0.6303], ["O", 0.0331, 0.2992, 0.7186], ["O", 0.266, 0.4147, 0.7485], ["N", 0.2022, 0.9768, 0.7716], ["Si", 0.3099, 0.5818, 0.7482], ["O", 0.1875, 0.8414, 0.6316], ["O", 0.28, 0.8786, 0.7257], ["O", 0.753, 0.2506, 0.7762], ["Nb", 0.1123, 0.771, 0.9333], ["O", 0.4576, 0.9615, 0.6315], ["O", 0.0078, 0.1209, 0.9182], ["Si", 0.5849, 0.1117, 0.8917], ["Si", 0.2422, 0.3187, 0.6629], ["Si", 0.6876, 0.8322, 0.9186], ["O", 0.1818, 0.8635, 0.9665], ["O", 0.6198, 0.8317, 0.7832], ["Si", 0.9683, 0.9644, 0.9392], ["N", 0.3975, 0.8744, 0.774], ["O", 0.1783, 0.5615, 0.7279], ["O", 0.7574, 0.6131, 0.9628], ["O", 0.3559, 0.6664, 0.6261], ["Si", 0.9063, 0.3167, 0.7924], ["O", 0.3778, 0.2328, 0.9571], ["O", 0.7988, 0.9026, 0.945], ["Si", 0.9853, 0.4783, 0.9249], ["O", 0.5743, 0.4131, 0.925], ["O", 0.3521, 0.6213, 0.7808], ["O", 0.7986, 0.4952, 0.6847], ["O", 0.4909, 0.9595, 0.8749], ["Si", 0.3833, 0.1669, 0.6904], ["O", 0.2971, 0.7368, 0.6728], ["O", 0.8251, 0.3591, 0.9223], ["Si", 0.7364, 0.5626, 0.7544], ["O", 0.927, 0.1813, 0.6269], ["O", 0.2305, 0.9506, 0.865], ["Nb", 0.113, 0.6583, 0.66], ["O", 0.2474, 0.4403, 0.6835], ["O", 0.3618, 0.9949, 0.8194], ["O", 0.7753, 0.5491, 0.7863], ["Si", 0.4115, 0.8685, 0.7387], ["Si", 0.0467, 0.8853, 0.7909], ["O", 0.49, 0.9555, 0.962], ["O", 0.0908, 0.1388, 0.7463], ["O", 0.9752, 0.482, 0.7887], ["N", 0.6813, 0.3154, 0.635], ["O", 0.6844, 0.0977, 0.9165], ["Si", 0.1263, 0.4465, 0.7024], ["Si", 0.7353, 0.8274, 0.7627], ["Nb", 0.4744, 0.7826, 0.6546], ["Si", 0.5165, 0.2497, 0.9353], ["O", 0.9603, 0.4363, 0.8668], ["Si", 0.8595, 0.2776, 0.8578], ["O", 0.5602, 0.68, 0.6663], ["O", 0.3163, 0.1281, 0.7215], ["O", 0.7771, 0.923, 0.8915], ["Nb", 0.6318, 0.2277, 0.7476], ["O", 0.0527, 0.922, 0.723], ["N", 0.0267, 0.5733, 0.9552], ["Nb", 0.3381, 0.8711, 0.851], ["O", 0.0166, 0.5612, 0.6282], ["O", 0.4264, 0.73, 0.7318], ["O", 0.9481, 0.9582, 0.6319], ["Nb", 0.7562, 0.7862, 0.6554], ["O", 0.6977, 0.2099, 0.8668], ["N", 0.6272, 0.2479, 0.9603], ["O", 0.2621, 0.361, 0.6297], ["O", 0.9788, 0.7475, 0.8669], ["Nb", 0.7271, 0.0489, 0.7051], ["Si", 0.9653, 0.9807, 0.7414], ["Si", 0.2107, 0.9741, 0.7354], ["O", 0.5386, 0.8182, 0.9227], ["O", 0.9002, 0.5609, 0.8347], ["Si", 0.0706, 0.9071, 0.8571], ["O", 0.6527, 0.8591, 0.6288], ["Si", 0.9278, 0.0589, 0.8855], ["O", 0.8343, 0.9811, 0.6736], ["O", 0.0506, 0.0389, 0.9668], ["O", 0.7921, 0.1794, 0.673], ["Si", 0.1023, 0.2876, 0.7486], ["O", 0.8478, 0.1961, 0.9617], ["N", 0.7985, 0.9522, 0.7331], ["O", 0.0091, 0.2783, 0.7754], ["O", 0.5509, 0.2276, 0.6933], ["O", 0.8031, 0.7336, 0.6893], ["N", 0.9097, 0.8884, 0.7727], ["O", 0.4732, 0.1394, 0.7705], ["O", 0.0402, 0.4829, 0.6796], ["Si", 0.9205, 0.5816, 0.802], ["O", 0.872, 0.2582, 0.8237], ["Si", 0.3546, 0.9943, 0.7861], ["O", 0.0314, 0.7269, 0.6848], ["Si", 0.0051, 0.6077, 0.8642], ["O", 0.5604, 0.0126, 0.7309], ["O", 0.4328, 0.7956, 0.8257], ["Si", 0.3423, 0.3579, 0.9475], ["O", 0.1747, 0.6907, 0.8545], ["O", 0.6552, 0.6719, 0.9168], ["O", 0.0709, 0.3963, 0.9173], ["O", 0.3574, 0.282, 0.675], ["O", 0.4817, 0.5069, 0.9602], ["Nb", 0.7231, 0.3089, 0.6712], ["Si", 0.6346, 0.5604, 0.9405], ["O", 0.5731, 0.9246, 0.6829], ["Si", 0.4555, 0.7815, 0.7931], ["O", 0.3344, 0.1231, 0.6269], ["Si", 0.1231, 0.2954, 0.9285], ["O", 0.8722, 0.6298, 0.7332], ["O", 0.924, 0.1858, 0.8713], ["O", 0.0203, 0.6063, 0.9021], ["O", 0.0593, 0.9338, 0.8231], ["O", 0.2981, 0.8143, 0.9207], ["O", 0.2798, 0.3358, 0.9154], ["O", 0.6669, 0.6624, 0.7527], ["N", 0.0158, 0.8633, 0.9229], ["O", 0.035, 0.7338, 0.7913], ["Si", 0.3289, 0.99, 0.6412], ["O", 0.0899, 0.1798, 0.6672], ["Si", 0.4167, 0.8185, 0.9421], ["Si", 0.7423, 0.2166, 0.9413], ["O", 0.0273, 0.0156, 0.87], ["O", 0.3226, 0.017, 0.6742], ["O", 0.764, 0.2286, 0.7211], ["N", 0.1899, 0.3299, 0.9617]]}, "definitions": "The barrier for holes is the channel's valence edge less the insulator's, and that for electrons is the insulator's conduction edge less the channel's. By our own rule, the glass's valence edge passes over one filled level for every 20 anions, which in oxides usually puts it 0.2 to 0.7 eV under the highest, and with nitrogen can put it further. Its conduction edge passes over up to as many empty levels that are spread over fewer than ten atoms.", "run_times": ["r²SCAN and HSE06 on the channel's crystal (4 atoms): 11 s on 16 vCPUs (Intel Xeon).", "melt, quench and vibrations of the glass with PET-MAD, 6 runs (120 atoms): 1,281 to 1,448 s each on 4 vCPUs (Intel Xeon).", "r²SCAN relaxation of the glass in the DFT code, 6 runs (120 atoms): 197 to 695 s each on 16 vCPUs (AMD EPYC, Intel Xeon).", "levels of the glass in the DFT code, once with HSE06 and twice with dielectric-dependent PBE0, 6 runs (120 atoms): 261 to 996 s each on 16 vCPUs (AMD EPYC, Intel Xeon).", "melt and quench of the insulator on the channel with PET-MAD, 10 runs (296 atoms): 932 to 1,786 s each on 16 vCPUs (AMD EPYC, Intel Xeon).", "r²SCAN relaxation of the stack in the DFT code, 10 runs (386 atoms): 459 to 1,444 s each on 16 vCPUs (AMD EPYC, Intel Xeon)."]}